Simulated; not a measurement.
{"formula": "C12H12BN8O4PbRe", "space_group": "P-1", "property": "band gap under pressure", "method": {"name": "r²SCAN+rVV10, from cells of slightly less and more volume with the shape and atoms relaxed, at 0 K", "program": "dft", "known_error": "In our tests of r²SCAN on nine mostly stiff crystals without moments, the gap's dE/d ln V was on average 1.0 eV from the measured one and its dE/dP 7 meV per GPa, though a soft crystal's error per GPa can be many times that."}, "notes": ["Its molecules, chains or layers are only weakly bound to one another, so the modulus, and any slope per GPa, is rough.", "The slopes leave out spin–orbit coupling, which can change them.", "The remaining notes are on the crystal's structure and ground state.", "The gap in r²SCAN+rVV10 is typically 20 to 30% too narrow, by our tests."], "structure": {"cell": {"a": 8.488, "b": 10.141, "c": 10.98, "alpha": 74.12, "beta": 78.43, "gamma": 70.21}, "sites": [["Pb", "2i", 0.092, 0.3564, 0.1509], ["Re", "2i", 0.4605, 0.4413, 0.8539], ["B", "2i", 0.2769, 0.0815, 0.6928], ["C", "2i", 0.0047, 0.7759, 0.1969], ["C", "2i", 0.0562, 0.7285, 0.0862], ["C", "2i", 0.1133, 0.8951, 0.7698], ["C", "2i", 0.1617, 0.1978, 0.4736], ["C", "2i", 0.2066, 0.7675, 0.6274], ["C", "2i", 0.2103, 0.1593, 0.9105], ["C", "2i", 0.2111, 0.4013, 0.4239], ["C", "2i", 0.2778, 0.3273, 0.5351], ["C", "2i", 0.2877, 0.8699, 0.5963], ["C", "2i", 0.2984, 0.9909, 0.2203], ["C", "2i", 0.4371, 0.8964, 0.2734], ["C", "2i", 0.4577, 0.1145, 0.2278], ["O", "2i", 0.2463, 0.4986, 0.9088], ["O", "2i", 0.4317, 0.4457, 0.1335], ["O", "2i", 0.4805, 0.4385, 0.6949], ["O", "2i", 0.4484, 0.7314, 0.0657], ["N", "2i", 0.0802, 0.2308, 0.9803], ["N", "2i", 0.0964, 0.7852, 0.7364], ["N", "2i", 0.1377, 0.3196, 0.3863], ["N", "2i", 0.1656, 0.152, 0.8015], ["N", "2i", 0.2254, 0.9523, 0.6866], ["N", "2i", 0.2476, 0.1955, 0.5664], ["N", "2i", 0.312, 0.1275, 0.1926], ["N", "2i", 0.4612, 0.0244, 0.7215], ["H", "2i", 0.0494, 0.9334, 0.8542], ["H", "2i", 0.0726, 0.7651, 0.2741], ["H", "2i", 0.1201, 0.1091, 0.4717], ["H", "2i", 0.1802, 0.6696, 0.0495], ["H", "2i", 0.1942, 0.9682, 0.1978], ["H", "2i", 0.2132, 0.5065, 0.3687], ["H", "2i", 0.2212, 0.6828, 0.5806], ["H", "2i", 0.3374, 0.1135, 0.9356], ["H", "2i", 0.3405, 0.3591, 0.5933], ["H", "2i", 0.383, 0.8909, 0.5192], ["H", "2i", 0.4713, 0.7812, 0.3047], ["H", "2i", 0.5055, 0.2035, 0.2169]], "relaxed_in": "r²SCAN+rVV10", "starting_structure": "a measured one from the Crystallography Open Database"}, "values": {"gap_slope_with_pressure_meV_per_GPa": -185, "gap_slope_with_log_volume_eV": 2.74, "least_direct_gap_slope_with_log_volume_eV": 2.74, "hydrostatic_bulk_modulus_GPa": 14.8}, "ground_state": {"method": "r²SCAN+rVV10", "program": "dft", "energy_above_hull_meV_per_atom": 177, "band_gap_eV": 3.53, "band_gap_with_spin_orbit_eV": 3.49, "magnetic_order": "none"}, "notes_on_the_results": {"notes": ["With 2% less and more volume (steps of 0.02 in ln V), and the shape and atoms relaxed, the pressure changes by +0.32 and −0.27 GPa, which is a bulk modulus of 14.8 GPa. Each 1% of volume changes a by 0.17%, b by 0.41% and c by 0.30%, and the angles too.", "The r²SCAN+rVV10 gap changes by −55 meV when squeezed and by +55 meV when stretched, so dE/d ln V is 2.74 eV and dE/dP is −185.0 meV per GPa.", "The gap stays direct, so the least direct gap has nearly the same slope."]}, "run_times": {"this_property": ["r²SCAN+rVV10 relaxation in a fixed cell, 11 runs (78 atoms, 60 k-points): from 87 s (1 step) to 4.7 min (9 steps) on 16 vCPUs (Intel Xeon), summing to 29 min.", "r²SCAN+rVV10 single point with band energies, 3 runs (78 atoms, 12 k-points): from 28 s to 31 s (both of those: bands at 30 k-points) on 16 vCPUs (Intel Xeon), summing to 90 s.", "Together these used 8.2 vCPU-hours."]}}